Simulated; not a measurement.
{"formula": "Mg4SnSe6", "space_group": "Cc", "property": "point defect", "of": {"defect": "Mg on Sn's site"}, "method": {"name": "r²SCAN+rVV10 supercell at one k-point, searched from several starting structures in PBEsol, corrected for its size, and set against HSE06's band edges", "program": "VASP 6.6.1, with our DFT code for the band edges and the permittivity, and pydefect 0.10.1 for the correction", "known_error": "This sort of defect wasn't checked systematically, but donors' levels deeper than 0.1 eV were 0.4 eV from measured ones on average, and anion vacancies' 0.6 eV, and localised holes were up to 0.8 eV too deep; formation energies were 0.5 eV off for Schottky and Frenkel pairs, nearly all in halides, and a like calculation of neutral oxygen vacancies was 0.8 eV off."}, "notes": ["Charges from 0 to −2 were calculated, in a supercell of 66 atoms whose images lie 12.8 Å apart. There, at one mean-value k-point, away from Γ, VASP relaxed ten defect structures with PBEsol, and then, with r²SCAN+rVV10, the best at each charge that the defect held. A relaxation stops, often at its first step in the second functional, once it is predicted to gain under 4 meV more in the first or 8 meV in the second, and that gain is counted. One that runs out of steps may have up to 50 meV left. The size correction (after Kumagai and Oba) uses a static permittivity of 9.3 to 11.1 by axis.", "The remaining notes are on the crystal's structure and ground state.", "The gap in r²SCAN+rVV10 is typically 20 to 30% too narrow, by our tests."], "caution": "Some of these results are doubtful; see the notes after them.", "values": {"host_band_gap_eV": 2.68, "stable_charges": [0, -1, -2], "further_charges_may_be_stable": true, "transition_levels": [{"charges": "0/-1", "above_valence_band_eV": null, "below_conduction_band_eV": null}, {"charges": "-1/-2", "above_valence_band_eV": 1.57, "below_conduction_band_eV": 1.11, "kind": "hole localised at the defect"}], "formation_energy_with_fermi_level_at_valence_band_top_eV": {"0": 1.45, "-1": 2.76, "-2": 4.32}, "formation_energy_with_fermi_level_in_mid_gap_eV": 1.42, "growth_for_these_energies": {"favours_the_defect": "most", "chemical_potentials_from_elements_at_0_K_eV": {"Mg": -2.88, "Sn": -1.2}, "in_equilibrium_with": ["the phases into which the crystal would decompose, in its place", "solid SnSe₂ from the Materials Project", "solid MgSe₂ from the Materials Project"]}, "opposite_growth": {"chemical_potentials_from_elements_at_0_K_eV": {"Mg": -2.57, "Sn": -0.58}, "in_equilibrium_with": ["the phases into which the crystal would decompose, in its place", "solid MgSe from the Materials Project", "solid SnSe from the Materials Project"], "adds_to_formation_energy_eV": 0.31}, "unpaired_electrons": {"0": 0, "-1": 1, "-2": 0}, "capture_of_a_carrier": {"charge_before": -1, "captures": "electron", "zero_phonon_line_eV": 1.11, "relaxation_energy_eV": 0.76, "mean_phonon_energy_meV": 22, "huang_rhys_factor": 35.3, "classical_barrier_to_nonradiative_capture_eV": 0.04, "emission_peak_if_radiative_eV": null, "emission_width_at_300_K_eV": null}}, "structure": {"cell": {"a": 12.886, "b": 7.339, "c": 13.01, "beta": 108.16}, "sites": [["Mg", "4a", 0, 0.1007, 0], ["Mg", "4a", 0.1253, 0.1031, 0.7897], ["Mg", "4a", 0.152, 0.3814, 0.4848], ["Mg", "4a", 0.3499, 0.1494, 0.1223], ["Sn", "4a", 0.4153, 0.2772, 0.7435], ["Se", "4a", 0.0331, 0.2228, 0.5891], ["Se", "4a", 0.1172, 0.2661, 0.2883], ["Se", "4a", 0.1707, 0.266, 0.9825], ["Se", "4a", 0.3288, 0.0164, 0.8035], ["Se", "4a", 0.345, 0.2156, 0.5418], ["Se", "4a", 0.3928, 0.4018, 0.2919]], "relaxed_in": "r²SCAN+rVV10", "starting_structure": "a calculated one from the Alexandria database"}, "ground_state": {"method": "r²SCAN+rVV10", "program": "our DFT code", "energy_above_hull_meV_per_atom": 100, "magnetic_order": "none"}, "notes_on_the_results": {"notes": ["Aligned by the mean electrostatic potential, HSE06's valence-band top lies 0.32 eV below r²SCAN+rVV10's, and its conduction-band bottom 0.15 eV above r²SCAN+rVV10's, whose gap is 2.22 eV with the supercell's settings. These values leave out spin–orbit coupling, which narrows the ground state's gap by 0.07 eV. Unless it is said below, a deep level stays put while those edges move, so its depth changes by that edge's shift.", "The level (0/−1) isn't settled, since if the localised hole comes out too deep, it comes out too near the valence band. The crossing (0/−2) doesn't depend on that, and lies 1.44 eV above the valence-band top. At the level (−1/−2) the hole is localised on a pair of Se that were 3.89 Å apart. Its energy is taken from the orbital that it empties, in the distorted cell with that orbital filled, since r²SCAN would spread it out, and moves with the valence-band top from r²SCAN to HSE06.", "At a charge of −2, it has 4 Se at 2.43 to 2.53 Å, where Sn had 4 Se at 2.46 to 2.54 Å, and one Mg atom has moved 0.9 Å towards the defect's site. At a charge of 0, it has 4 Se at 2.42 to 2.68 Å, where Sn had 4 Se at 2.46 to 2.54 Å, and lies 0.6 Å off the site, and 3 Se atoms have moved 0.7 to 0.9 Å off their sites, and two Se have formed a bond of 2.47 Å. At a charge of −1 the defect has the localised hole. It is shared by two Se, which close from 3.89 to 3.34 Å and hold 40% of its orbital each.", "These energies put the crystal 100 meV per atom above its competing phases of other formulas, so it is taken as level with them, which narrows the chemical potentials' range or fixes them.", "At a charge of −1 the defect can capture an electron from the conduction-band bottom, which frees 1.11 eV. The atoms then move, by 7.7 amu^½ Å in mass-weighted distance, and give 0.76 eV to phonons, so the emission peaks at 0.36 eV. Of that relaxation, 0.11 eV is the correction for the cell's size, mostly for the ions' polarisation beyond it. The motion and its forces are only those within the cell. By the forces that set off that motion, the phonons' mean energy is 22 meV, and so the Huang–Rhys factor is 35. That makes the band 0.30 eV wide at half its height in the cold, and 0.48 eV at 300 K. The two states' parabolas cross 0.04 eV up, which is the classical barrier to capture without light. Any error in HSE06's gap passes into these energies. Stiff modes rule the phonons' mean energy, so the Huang–Rhys factor is a lower bound. By these energies so much of what the capture frees goes to phonons that it would hardly give light, so its peak and width are only for information. In our tests in GaN, this method's emission peaks were 0.15 to 0.9 eV too low.", "No run was made at a positive charge, since the search stops where PBEsol shows no level of the defect's own for more holes, so such a state isn't ruled out.", "By this method a hole also traps itself in the perfect crystal, by 0.31 eV, so no more than the rest of its depth binds it to the defect.", "These numbers aren't settled, and are only for information. Counted from the valence-band top, the runs put the level (0/−1) at 1.31 eV.", "With the Fermi level less than 0.52 eV below the conduction-band bottom its energy is below zero, so it would form until it had pushed the Fermi level back. No growth is in equilibrium with so unstable a crystal. Its own atoms' chemical potentials are on average 0.10 eV higher than those that are used, and one element's may be many times that, which would shift the formation energies, but not the levels.", "The charge −1 is stable by only 0.13 eV, which is within this method's error, so it may not be stable at all. This Mg has no valence electron left to give once the defect's charge is −2, so at 0 the further holes are on the host's atoms. Only the nearest neighbours are listed, so longer bonds may be left out. HSE06 often makes so wide a gap too narrow, by a few tenths of an eV or, in the widest, by over 2 eV, so levels may lie further from one edge or both than is given, and one just inside the true gap may be missed. The edges' error also passes into the formation energies of charged states, and of those with a shallow or localised carrier."]}, "run_times": {"this_property": ["Our DFT code, r²SCAN single point (22 atoms, 18 k-points): 14 s on 4 vCPUs (AMD EPYC).", "Our DFT code, r²SCAN single point (22 atoms, 64 k-points): 22 s on 16 vCPUs (Intel Xeon).", "Our DFT code, r²SCAN single point with band energies, 4 runs (22 atoms): from 17 s (32 k-points, bands at 4 k-points) to 44 s (18 k-points, bands at 61 k-points) on 16 vCPUs (Intel Xeon), summing to 1.9 min.", "Our DFT code, HSE06 single point with band energies (22 atoms, 18 k-points, bands at 1 k-point): 2.5 min on 32 vCPUs (Intel Xeon).", "Our DFT code, r²SCAN DFPT Γ-point phonons, permittivity and Born charges with their ground state (22 atoms, 30 k-points, further k-points of its own for the field's response): 5.4 min on 16 vCPUs (Intel Xeon).", "pydefect, finite-size charge corrections, 15 runs: 2 to 4 s each on 4 vCPUs (Intel Xeon), summing to 39 s.", "Its runs, timed or not, include those on the perfect crystal, and any on an element, but not those behind its hull of competing phases."]}}